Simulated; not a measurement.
{"formula": "Ti2Ta2Nb3", "space_group": "C2/m", "property": "orbital make-up of the electronic states", "method": {"name": "r²SCAN, with Löwdin's projections of the states", "program": "our DFT code", "known_error": "In our tests on 61 crystals, our DFT code and VASP agreed within 0.05 eV on a centre and 1 point on a share nine times in ten, but another choice of orbitals often changes a share by 10 to 60% of itself, and typically moves a centre by 0.1 eV, or by 0.3 for an early metal's d and 0.7 for a metal's p."}, "notes": ["Our DFT code projects the states on free atoms' orbitals, made orthogonal by Löwdin's method, and our own script averages over energy, so counts and shares are approximate.", "A shell's centre is the mean energy of the middle 80% of its filled states, over all its element's atoms, and its marks are the means around their 10% and 90% points. Its count includes its share of the bonds, so a formally empty shell has one too.", "Energies are from the Fermi level, and states are counted down to −17 eV. A shell may have gaps between its marks, so its centre is a mean and needn't be a level. Weight in a distant band can pull a mark far out, and the centre too.", "Densities of states are of both spins, and are converged to about 5%, except beside narrow peaks and in dips. Those at the Fermi level are averaged over about 0.1 eV, so beside a steep edge they take in its tail.", "The rest of the states lies in shells that aren't named, such as most elements' outer s, or in no orbital, as between the atoms. Most metals' empty p shells aren't projected on, so their neighbours' counts and shares take in part of that weight.", "These states are calculated without spin–orbit coupling, which would split Ta 5d."], "structure": {"cell": {"a": 10.169, "b": 3.309, "c": 7.498, "beta": 99.82}, "sites": [["Ti", "4i", 0.4328, 0, 0.2862], ["Ta", "4i", 0.2889, 0, 0.8613], ["Nb", "2a", 0, 0, 0], ["Nb", "4i", 0.1513, 0, 0.4315]], "relaxed_in": "r²SCAN", "starting_structure": "a calculated one from the Alexandria database"}, "values": {"filled_shells": {"Ti 3d": {"electrons_per_atom": 2.8, "centre_eV": -1.21, "lower_mark_eV": -2.9, "upper_mark_eV": -0.2}, "Ta 5d": {"electrons_per_atom": 4.0, "centre_eV": -1.67, "lower_mark_eV": -3.3, "upper_mark_eV": -0.3}, "Nb 4d": {"electrons_per_atom": 4.4, "centre_eV": -1.61, "lower_mark_eV": -3.3, "upper_mark_eV": -0.3}}, "states_at_the_fermi_level_per_eV_per_atom": 1.56, "mean_states_per_eV_per_atom_in_ranges_from_the_fermi_level": {"−1.5 to 0 eV": 1.54, "−0.3 to 0 eV": 1.56, "0 to 0.3 eV": 1.38, "0 to 1.5 eV": 0.81}, "shares_at_the_fermi_level_percent": {"Nb 4d": 34, "Ti 3d": 30, "Ta 5d": 21, "the rest": 15}, "states_at_the_fermi_level_per_eV_per_atom_of_its_element": {"Ti 3d": 1.62, "Ta 5d": 1.14, "Nb 4d": 1.25}}, "ground_state": {"method": "r²SCAN", "program": "our DFT code", "energy_above_hull_meV_per_atom": 54, "magnetic_order": "none"}, "notes_on_the_results": {"notes": ["Within 1.5 eV of the Fermi level the density of states, per eV and atom and averaged over about 0.1 eV, is highest (1.67) at −1.20 eV. It stays above half of that from −1.58 to +0.68 eV, which reaches beyond those 1.5 eV. Within 1.5 eV of the Fermi level it is lowest (0.42) at the upper end of that range."]}, "run_times": {"this_property": ["Our DFT code, r²SCAN single point with density of states (7 atoms, 605 k-points, 3,969-point k-mesh for the density of states): 39 s on 16 vCPUs (AMD EPYC)."]}}